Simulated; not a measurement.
{"material": "Al₀.₆₈₇₅Ga₀.₃₁₂₅P₀.₃₇₅Sb₀.₆₂₅/Zn₀.₆₂₅Cd₀.₃₇₅Se on InP(110)", "family": "junctions between semiconductors of different families", "design": {"substrate": "InP", "face": "110", "first": "Al0.6875Ga0.3125P0.375Sb0.625", "second": "Zn0.625Cd0.375Se"}, "junction": "Al₀.₆₈₇₅Ga₀.₃₁₂₅P₀.₃₇₅Sb₀.₆₂₅/Zn₀.₆₂₅Cd₀.₃₇₅Se on InP(110)", "substrate": "InP", "face": "110", "method": "VASP 6.6.1. Each layer is strained to the substrate's lattice and relaxed in r²SCAN+rVV10. Its band edges are HSE06's, plus the shift that spin–orbit coupling gives the valence edge in r²SCAN. A superlattice of the two, relaxed in r²SCAN, lines them up. An alloy's conduction edge is the centre of its lowest unfolded valley. In the first layer, high levels have a lower weight in that centre, which falls to nothing between 1.2 and 1.6 eV above the mean energy of the lower half of the valley's weight. In both layers, the small cell gives only each valley's mean over its equivalent points, which is split as the same strain splits it in the parent crystals, by their HSE06 runs. A parent with no gap, or with no run under this sign of strain, takes a similar crystal's splitting. An alloy's valence edge comes from the centre of its cell's three top levels, split again by the standard three-band formula, with its parents' calculated splitting under this strain and the cell's own strength of spin–orbit coupling.", "check_against_measurements": {"summary": "Against 14 measured junctions between families, the barrier for holes missed by 0.38 eV on average and by up to 0.75. Ten have germanium or its tin alloy as one side, six of them from one laboratory, and all ten steps came out too large in size. Only two join a III–V to a II–VI, and both came out about 0.2 eV too small. The other two, with silicon and copper chloride, came out 0.6 eV too small, and silicon-rich layers were left out of these rules after that was seen. Ten were measured on (001), where the offset depends on the interface's make-up, and all were calculated on (110). Barriers for electrons missed by 0.34 on average, their changes were no better than predicting none, and the gaps weren't scored.", "properties": {"barrier for holes": {"bar": "missed, with values 0.38 eV off on average against a bar of 0.34, though its error in a change is 0.17 where predicting no change has 0.49", "least_change_taken_as_resolved": "0.65 eV"}}, "failed": {"barrier for electrons": "an error in a change of 0.34 eV, against a bar of 0.17 and 0.33 for predicting no change"}}, "limits": "The atoms are at rest and the interfaces abrupt. Each layer is taken as coherent and uniform, whether or not it could be grown so. This method's gaps are mostly too small, by up to about 0.3 eV in cubic III–V compounds, 0.5 in cubic II–VI ones and 0.9 in ZnO, so it can close a narrow gap that is really open. Real interfaces between families mix and dope each other, which is left out. Against the centre of the top levels in cells of 256 atoms, in r²SCAN without spin–orbit coupling, an alloy's valence edge was mostly within 0.04 eV, but up to 0.12 too low in alloys of very unlike anions, whose highest, partly localised level lay up to 0.18 above it. The small cell also mixes the valleys, so the conduction edge can lie 0.3 eV or more above the cell's lowest level, and is then uncertain by about 0.1. The check against measurements was made without the lower weight of high levels or the parents' splitting of the valleys, so it doesn't test those steps.", "definition": "A barrier is the step in energy that a carrier meets in passing from the first layer into the second, as the mean of the superlattice's two interfaces. For electrons it is the second layer's conduction edge less the first's, and for holes the first layer's valence edge less the second's.", "barriers_eV": {"HSE06": {"electrons": -0.775, "holes": 1.032}, "HSE06 with spin–orbit coupling": {"electrons": -0.775, "holes": 1.104}}, "alignment_as_calculated": "of type II, with electrons in the second layer and holes in the first, whose edges lie 0.66 eV apart", "first_layer": {"material": "Al0.6875Ga0.3125P0.375Sb0.625", "cell": "one special quasirandom structure of 32 atoms", "unstrained_a_by_Vegards_law_A": 5.887, "mean_strain_in_plane_percent": -0.03, "strain_along_growth_axis_percent": -0.05, "mean_tensile_stress_in_plane_GPa": 0.1, "mean_bond_lengths_A": {"Al–P": 2.409, "Al–Sb": 2.641, "Ga–P": 2.438, "Ga–Sb": 2.616}, "band_gap_eV": {"HSE06": 1.598, "HSE06 with spin–orbit coupling": 1.435}, "HSE06_valleys_above_conduction_edge_eV": {"X": [0.0, 0.0, 0.0], "Δ": [0.03, 0.03, 0.03], "L": [0.28, 0.28, 0.28, 0.28], "Γ": [0.47]}, "splitting_of_top_two_valence_bands_from_its_parents_under_this_strain_eV": 0.003, "small_cells_own_highest_level_above_the_valence_edge_eV": 0.087, "structure_before_relaxing": {"cell_A": [[8.323, 0.0, 0.0], [0.0, 11.77, 0.0], [0.0, 0.0, 8.327]], "symbols": ["Al", "P", "Al", "Sb", "Ga", "P", "Al", "P", "Ga", "Sb", "Ga", "P", "Al", "Sb", "Al", "P", "Al", "Sb", "Al", "Sb", "Al", "Sb", "Al", "Sb", "Al", "Sb", "Ga", "Sb", "Al", "Sb", "Ga", "P"], "positions_A": [[0.0, 0.0, 1.041], [0.0, 1.471, 3.123], [2.081, 2.942, 3.123], [2.081, 4.414, 1.041], [0.0, 0.0, 5.204], [0.0, 1.471, 7.286], [2.081, 2.942, 7.286], [2.081, 4.414, 5.204], [0.0, 5.885, 1.041], [0.0, 7.356, 3.123], [2.081, 8.828, 3.123], [2.081, 10.299, 1.041], [0.0, 5.885, 5.204], [0.0, 7.356, 7.286], [2.081, 8.828, 7.286], [2.081, 10.299, 5.204], [4.161, 0.0, 1.041], [4.161, 1.471, 3.123], [6.242, 2.942, 3.123], [6.242, 4.414, 1.041], [4.161, 0.0, 5.204], [4.161, 1.471, 7.286], [6.242, 2.942, 7.286], [6.242, 4.414, 5.204], [4.161, 5.885, 1.041], [4.161, 7.356, 3.123], [6.242, 8.828, 3.123], [6.242, 10.299, 1.041], [4.161, 5.885, 5.204], [4.161, 7.356, 7.286], [6.242, 8.828, 7.286], [6.242, 10.299, 5.204]]}, "structure_after_relaxing": {"cell_A": [[8.323, 0.0, 0.0], [0.0, 11.77, 0.0], [0.0, 0.0, 8.321]], "symbols": ["Al", "P", "Al", "Sb", "Ga", "P", "Al", "P", "Ga", "Sb", "Ga", "P", "Al", "Sb", "Al", "P", "Al", "Sb", "Al", "Sb", "Al", "Sb", "Al", "Sb", "Al", "Sb", "Ga", "Sb", "Al", "Sb", "Ga", "P"], "positions_A": [[0.145, 0.131, 1.044], [0.065, 1.377, 3.165], [1.93, 2.889, 3.276], [2.028, 4.346, 1.04], [0.018, -0.01, 5.198], [0.065, 1.374, 7.238], [1.928, 2.887, 7.127], [2.022, 4.309, 5.202], [-0.0, 5.977, 1.038], [0.04, 7.435, 3.178], [2.042, 9.092, 3.127], [2.006, 10.387, 1.047], [0.166, 5.78, 5.205], [0.058, 7.441, 7.224], [2.053, 9.132, 7.277], [2.042, 10.385, 5.194], [3.979, -0.09, 1.044], [4.132, 1.416, 3.165], [6.425, 2.739, 3.129], [6.301, 4.34, 1.039], [4.165, -0.227, 5.197], [4.127, 1.409, 7.237], [6.423, 2.735, 7.272], [6.27, 4.348, 5.2], [4.165, 5.904, 1.036], [4.108, 7.449, 3.177], [6.263, 8.955, 3.29], [6.273, 10.364, 1.038], [3.968, 5.733, 5.202], [4.106, 7.451, 7.222], [6.269, 8.944, 7.11], [6.289, 10.379, 5.202]]}}, "second_layer": {"material": "Zn0.625Cd0.375Se", "cell": "one special quasirandom structure of 32 atoms", "unstrained_a_by_Vegards_law_A": 5.823, "mean_strain_in_plane_percent": 1.06, "strain_along_growth_axis_percent": -0.96, "mean_tensile_stress_in_plane_GPa": 1.2, "mean_bond_lengths_A": {"Cd–Se": 2.637, "Zn–Se": 2.473}, "band_gap_eV": {"HSE06": 1.854, "HSE06 with spin–orbit coupling": 1.764}, "HSE06_valleys_above_conduction_edge_eV": {"Γ": [0.0], "L": [1.46, 1.46, 1.59, 1.59], "X": [1.93, 1.93, 1.94], "Δ": [2.07, 2.07, 2.07]}, "splitting_of_top_two_valence_bands_from_its_parents_under_this_strain_eV": 0.075, "small_cells_own_highest_level_above_the_valence_edge_eV": 0.006, "structure_before_relaxing": {"cell_A": [[8.323, 0.0, 0.0], [0.0, 11.77, 0.0], [0.0, 0.0, 8.183]], "symbols": ["Zn", "Se", "Zn", "Se", "Zn", "Se", "Zn", "Se", "Zn", "Se", "Zn", "Se", "Cd", "Se", "Cd", "Se", "Zn", "Se", "Zn", "Se", "Cd", "Se", "Zn", "Se", "Cd", "Se", "Zn", "Se", "Cd", "Se", "Cd", "Se"], "positions_A": [[0.0, 0.0, 1.023], [0.0, 1.471, 3.069], [2.081, 2.942, 3.069], [2.081, 4.414, 1.023], [0.0, 0.0, 5.114], [0.0, 1.471, 7.16], [2.081, 2.942, 7.16], [2.081, 4.414, 5.114], [0.0, 5.885, 1.023], [0.0, 7.356, 3.069], [2.081, 8.828, 3.069], [2.081, 10.299, 1.023], [0.0, 5.885, 5.114], [0.0, 7.356, 7.16], [2.081, 8.828, 7.16], [2.081, 10.299, 5.114], [4.161, 0.0, 1.023], [4.161, 1.471, 3.069], [6.242, 2.942, 3.069], [6.242, 4.414, 1.023], [4.161, 0.0, 5.114], [4.161, 1.471, 7.16], [6.242, 2.942, 7.16], [6.242, 4.414, 5.114], [4.161, 5.885, 1.023], [4.161, 7.356, 3.069], [6.242, 8.828, 3.069], [6.242, 10.299, 1.023], [4.161, 5.885, 5.114], [4.161, 7.356, 7.16], [6.242, 8.828, 7.16], [6.242, 10.299, 5.114]]}, "structure_after_relaxing": {"cell_A": [[8.323, 0.0, 0.0], [0.0, 11.77, 0.0], [0.0, 0.0, 8.156]], "symbols": ["Zn", "Se", "Zn", "Se", "Zn", "Se", "Zn", "Se", "Zn", "Se", "Zn", "Se", "Cd", "Se", "Cd", "Se", "Zn", "Se", "Zn", "Se", "Cd", "Se", "Zn", "Se", "Cd", "Se", "Zn", "Se", "Cd", "Se", "Cd", "Se"], "positions_A": [[0.0, 0.057, 1.048], [-0.0, 1.477, 3.058], [2.046, 2.862, 3.027], [1.962, 4.313, 1.041], [-0.0, 0.054, 5.067], [-0.0, 1.432, 7.138], [2.045, 2.866, 7.179], [2.081, 4.185, 5.09], [-0.0, 5.813, 1.071], [0.0, 7.455, 2.931], [2.045, 8.904, 3.014], [2.08, 10.476, 1.117], [-0.0, 5.813, 5.019], [-0.0, 7.218, 7.24], [2.034, 8.879, 7.18], [1.958, 10.347, 5.0], [4.161, 0.061, 1.054], [4.161, 1.592, 2.952], [6.276, 2.862, 3.027], [6.361, 4.313, 1.041], [4.161, 0.041, 5.081], [4.161, 1.552, 7.255], [6.278, 2.866, 7.179], [6.242, 4.185, 5.09], [4.161, 5.797, 1.084], [4.161, 7.588, 3.047], [6.278, 8.904, 3.014], [6.243, 10.476, 1.117], [4.161, 5.811, 5.018], [4.161, 7.354, 7.131], [6.289, 8.879, 7.18], [6.364, 10.347, 5.0]]}}, "superlattice_before_relaxing": {"cell_A": [[8.323, 0.0, 0.0], [0.0, 11.77, 0.0], [0.0, 0.0, 32.954]], "symbols": ["Al", "P", "Al", "Sb", "Ga", "P", "Al", "P", "Ga", "Sb", "Ga", "P", "Al", "Sb", "Al", "P", "Al", "Sb", "Al", "Sb", "Al", "Sb", "Al", "Sb", "Al", "Sb", "Ga", "Sb", "Al", "Sb", "Ga", "P", "Al", "P", "Al", "Sb", "Ga", "P", "Al", "P", "Ga", "Sb", "Ga", "P", "Al", "Sb", "Al", "P", "Al", "Sb", "Al", "Sb", "Al", "Sb", "Al", "Sb", "Al", "Sb", "Ga", "Sb", "Al", "Sb", "Ga", "P", "Zn", "Se", "Zn", "Se", "Zn", "Se", "Zn", "Se", "Zn", "Se", "Zn", "Se", "Cd", "Se", "Cd", "Se", "Zn", "Se", "Zn", "Se", "Cd", "Se", "Zn", "Se", "Cd", "Se", "Zn", "Se", "Cd", "Se", "Cd", "Se", "Zn", "Se", "Zn", "Se", "Zn", "Se", "Zn", "Se", "Zn", "Se", "Zn", "Se", "Cd", "Se", "Cd", "Se", "Zn", "Se", "Zn", "Se", "Cd", "Se", "Zn", "Se", "Cd", "Se", "Zn", "Se", "Cd", "Se", "Cd", "Se"], "positions_A": [[0.145, 0.131, 1.044], [0.065, 1.377, 3.165], [1.93, 2.889, 3.276], [2.028, 4.346, 1.04], [0.018, 11.76, 5.198], [0.065, 1.374, 7.238], [1.928, 2.887, 7.127], [2.022, 4.309, 5.202], [8.323, 5.977, 1.038], [0.04, 7.435, 3.178], [2.042, 9.092, 3.127], [2.006, 10.387, 1.047], [0.166, 5.78, 5.205], [0.058, 7.441, 7.224], [2.053, 9.132, 7.277], [2.042, 10.385, 5.194], [3.979, 11.68, 1.044], [4.132, 1.416, 3.165], [6.425, 2.739, 3.129], [6.301, 4.34, 1.039], [4.165, 11.543, 5.197], [4.127, 1.409, 7.237], [6.423, 2.735, 7.272], [6.27, 4.348, 5.2], [4.165, 5.904, 1.036], [4.108, 7.449, 3.177], [6.263, 8.955, 3.29], [6.273, 10.364, 1.038], [3.968, 5.733, 5.202], [4.106, 7.451, 7.222], [6.269, 8.944, 7.11], [6.289, 10.379, 5.202], [0.145, 0.131, 9.365], [0.065, 1.377, 11.486], [1.93, 2.889, 11.598], [2.028, 4.346, 9.361], [0.018, 11.76, 13.519], [0.065, 1.374, 15.559], [1.928, 2.887, 15.448], [2.022, 4.309, 13.523], [8.323, 5.977, 9.359], [0.04, 7.435, 11.5], [2.042, 9.092, 11.448], [2.006, 10.387, 9.369], [0.166, 5.78, 13.527], [0.058, 7.441, 15.545], [2.053, 9.132, 15.598], [2.042, 10.385, 13.515], [3.979, 11.68, 9.366], [4.132, 1.416, 11.486], [6.425, 2.739, 11.45], [6.301, 4.34, 9.361], [4.165, 11.543, 13.518], [4.127, 1.409, 15.558], [6.423, 2.735, 15.593], [6.27, 4.348, 13.521], [4.165, 5.904, 9.358], [4.108, 7.449, 11.498], [6.263, 8.955, 11.611], [6.273, 10.364, 9.359], [3.968, 5.733, 13.524], [4.106, 7.451, 15.543], [6.269, 8.944, 15.432], [6.289, 10.379, 13.523], [0.0, 0.057, 17.691], [0.0, 1.477, 19.7], [2.046, 2.862, 19.67], [1.962, 4.313, 17.684], [8.323, 0.054, 21.71], [0.0, 1.432, 23.781], [2.045, 2.866, 23.822], [2.081, 4.185, 21.733], [0.0, 5.813, 17.714], [0.0, 7.455, 19.574], [2.045, 8.904, 19.657], [2.08, 10.476, 17.759], [0.0, 5.813, 21.661], [0.0, 7.218, 23.882], [2.034, 8.879, 23.823], [1.958, 10.347, 21.643], [4.161, 0.061, 17.697], [4.161, 1.592, 19.595], [6.276, 2.862, 19.67], [6.361, 4.313, 17.684], [4.161, 0.041, 21.724], [4.161, 1.552, 23.898], [6.278, 2.866, 23.822], [6.242, 4.185, 21.733], [4.161, 5.797, 17.726], [4.161, 7.588, 19.69], [6.278, 8.904, 19.657], [6.243, 10.476, 17.759], [4.161, 5.811, 21.661], [4.161, 7.354, 23.774], [6.289, 8.879, 23.823], [6.364, 10.347, 21.643], [0.0, 0.057, 25.847], [0.0, 1.477, 27.856], [2.046, 2.862, 27.826], [1.962, 4.313, 25.84], [8.323, 0.054, 29.866], [0.0, 1.432, 31.937], [2.045, 2.866, 31.978], [2.081, 4.185, 29.889], [0.0, 5.813, 25.87], [0.0, 7.455, 27.73], [2.045, 8.904, 27.813], [2.08, 10.476, 25.915], [0.0, 5.813, 29.817], [0.0, 7.218, 32.038], [2.034, 8.879, 31.979], [1.958, 10.347, 29.799], [4.161, 0.061, 25.853], [4.161, 1.592, 27.751], [6.276, 2.862, 27.826], [6.361, 4.313, 25.84], [4.161, 0.041, 29.88], [4.161, 1.552, 32.053], [6.278, 2.866, 31.978], [6.242, 4.185, 29.889], [4.161, 5.797, 25.882], [4.161, 7.588, 27.846], [6.278, 8.904, 27.813], [6.243, 10.476, 25.915], [4.161, 5.811, 29.817], [4.161, 7.354, 31.93], [6.289, 8.879, 31.979], [6.364, 10.347, 29.799]]}, "superlattice_after_relaxing": {"cell_A": [[8.323, 0.0, 0.0], [0.0, 11.77, 0.0], [0.0, 0.0, 32.954]], "symbols": ["Al", "P", "Al", "Sb", "Ga", "P", "Al", "P", "Ga", "Sb", "Ga", "P", "Al", "Sb", "Al", "P", "Al", "Sb", "Al", "Sb", "Al", "Sb", "Al", "Sb", "Al", "Sb", "Ga", "Sb", "Al", "Sb", "Ga", "P", "Al", "P", "Al", "Sb", "Ga", "P", "Al", "P", "Ga", "Sb", "Ga", "P", "Al", "Sb", "Al", "P", "Al", "Sb", "Al", "Sb", "Al", "Sb", "Al", "Sb", "Al", "Sb", "Ga", "Sb", "Al", "Sb", "Ga", "P", "Zn", "Se", "Zn", "Se", "Zn", "Se", "Zn", "Se", "Zn", "Se", "Zn", "Se", "Cd", "Se", "Cd", "Se", "Zn", "Se", "Zn", "Se", "Cd", "Se", "Zn", "Se", "Cd", "Se", "Zn", "Se", "Cd", "Se", "Cd", "Se", "Zn", "Se", "Zn", "Se", "Zn", "Se", "Zn", "Se", "Zn", "Se", "Zn", "Se", "Cd", "Se", "Cd", "Se", "Zn", "Se", "Zn", "Se", "Cd", "Se", "Zn", "Se", "Cd", "Se", "Zn", "Se", "Cd", "Se", "Cd", "Se"], "positions_A": [[0.13, 0.179, 1.248], [0.055, 1.536, 3.259], [1.93, 3.034, 3.355], [2.057, 4.386, 1.074], [0.007, 11.897, 5.267], [0.055, 1.515, 7.289], [1.922, 3.023, 7.188], [2.009, 4.454, 5.269], [8.324, 5.961, 1.023], [0.046, 7.561, 3.113], [2.065, 9.229, 3.239], [2.049, 10.561, 1.241], [0.161, 5.935, 5.186], [0.055, 7.569, 7.238], [2.049, 9.258, 7.334], [2.036, 10.519, 5.278], [4.006, 11.863, 1.051], [4.129, 1.57, 3.194], [6.416, 2.895, 3.157], [6.261, 4.393, 0.987], [4.163, 11.673, 5.222], [4.126, 1.547, 7.26], [6.418, 2.88, 7.311], [6.271, 4.495, 5.234], [4.155, 5.969, 1.044], [4.106, 7.554, 3.174], [6.25, 9.064, 3.397], [6.249, 10.498, 1.204], [3.961, 5.858, 5.213], [4.099, 7.578, 7.232], [6.263, 9.07, 7.19], [6.285, 10.498, 5.29], [0.135, 0.265, 9.398], [0.059, 1.521, 11.498], [1.926, 3.023, 11.673], [2.024, 4.474, 9.428], [0.003, 11.921, 13.512], [0.023, 1.492, 15.536], [1.926, 2.956, 15.545], [2.014, 4.42, 13.625], [8.318, 6.102, 9.377], [0.039, 7.556, 11.526], [2.037, 9.222, 11.456], [2.002, 10.527, 9.401], [0.16, 5.91, 13.568], [0.048, 7.466, 15.663], [2.043, 9.138, 15.456], [2.027, 10.527, 13.504], [3.976, 11.818, 9.395], [4.124, 1.544, 11.524], [6.415, 2.872, 11.517], [6.293, 4.469, 9.415], [4.159, 11.693, 13.574], [4.143, 1.506, 15.657], [6.405, 2.868, 15.681], [6.265, 4.476, 13.6], [4.159, 6.028, 9.36], [4.096, 7.567, 11.494], [6.252, 9.069, 11.665], [6.266, 10.494, 9.427], [3.963, 5.843, 13.513], [4.122, 7.556, 15.502], [6.29, 9.01, 15.405], [6.289, 10.515, 13.566], [-0.012, 0.067, 17.444], [0.001, 1.324, 19.599], [2.047, 2.709, 19.599], [1.946, 4.259, 17.642], [8.333, -0.075, 21.635], [0.008, 1.279, 23.737], [2.047, 2.723, 23.768], [2.087, 4.034, 21.668], [-0.001, 5.84, 17.679], [-0.001, 7.336, 19.629], [2.039, 8.762, 19.55], [2.046, 10.346, 17.601], [0.005, 5.657, 21.672], [0.009, 7.101, 23.858], [2.041, 8.766, 23.753], [1.966, 10.216, 21.545], [4.181, -0.092, 17.656], [4.165, 1.433, 19.579], [6.279, 2.709, 19.658], [6.382, 4.25, 17.72], [4.165, -0.096, 21.715], [4.163, 1.413, 23.878], [6.284, 2.715, 23.785], [6.24, 4.043, 21.707], [4.172, 5.814, 17.612], [4.169, 7.477, 19.696], [6.29, 8.789, 19.539], [6.283, 10.316, 17.571], [4.161, 5.678, 21.649], [4.165, 7.228, 23.759], [6.294, 8.758, 23.733], [6.369, 10.226, 21.541], [0.01, -0.082, 25.826], [0.006, 1.328, 27.852], [2.048, 2.723, 27.767], [1.972, 4.174, 25.783], [8.346, -0.121, 29.866], [0.031, 1.317, 31.965], [2.046, 2.818, 31.952], [2.084, 4.053, 29.817], [0.015, 5.675, 25.827], [0.003, 7.312, 27.686], [2.048, 8.752, 27.8], [2.087, 10.324, 25.89], [0.008, 5.667, 29.763], [0.06, 7.229, 31.895], [2.03, 8.986, 32.221], [1.969, 10.166, 29.818], [4.166, -0.081, 25.827], [4.168, 1.456, 27.716], [6.285, 2.73, 27.768], [6.371, 4.177, 25.786], [4.159, -0.144, 29.803], [4.128, 1.411, 31.965], [6.276, 2.774, 31.927], [6.239, 4.056, 29.816], [4.17, 5.666, 25.868], [4.17, 7.439, 27.855], [6.285, 8.762, 27.762], [6.249, 10.33, 25.856], [4.153, 5.684, 29.846], [4.105, 7.274, 31.978], [6.287, 8.815, 32.015], [6.371, 10.194, 29.75]]}, "run_times": ["r²SCAN+rVV10 relaxation of a strained layer in VASP, 2 runs (32 atoms): 2,180 to 3,980 s each on 16 vCPUs (AMD EPYC).", "r²SCAN and HSE06 levels of a strained layer in VASP, 2 runs (32 atoms): 1,583 to 2,403 s each on 16 vCPUs (AMD EPYC).", "r²SCAN levels of a strained layer, without and with spin–orbit coupling, in VASP, 2 runs (32 atoms): 625 to 731 s each on 16 vCPUs (AMD EPYC).", "r²SCAN relaxation of the superlattice in VASP (128 atoms): 2,954 s on 60 vCPUs (AMD EPYC)."]}